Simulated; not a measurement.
{"film": "amorphous In–Ga–Zn oxide (In:Ga:Zn = 3:2:1)", "defect": "one added H", "method": "Plane-wave PAW DFT in VASP 6.6.1, with the potentials In_d, Ga_d_GW, Zn, O and H, at 450 eV, in a periodic amorphous cell of about 72 metal atoms, made self-consistent at the one k-point (¼, ¼, ¼). Each run begins with a rough one in PBEsol, which in a charged cell gives a BRMIX warning, as it starts from neutral atoms. Every run is a single point at a structure that r²SCAN relaxed in our DFT code, in a cell that a learned potential had quenched. A defect's structure is a minimum from a search about one site. It needn't be the lowest there, nor its charge the stable one. The cell has one defect for about 100 O, and a uniform background cancels any charge. Its O are matched to the perfect film's by the least movement, which also names any vacant site, and a distance from the defect is from the nearest of that site and its H. r²SCAN and LAK are meta-GGAs, and HSE06 is a screened hybrid. A quadrupole coupling, as NMR sees it, is C_Q = eQV_zz/h, where V_zz is the largest principal value in size of the electric field gradient at the nucleus, with the atoms at rest and no spin. η is that tensor's asymmetry, from 0 to 1, and near 1 the sign of C_Q means little. Q is 2.85783 for ²H, −25.58 for ¹⁷O, 772 for ¹¹⁵In, 107 for ⁷¹Ga and 122 for ⁶⁷Zn, in mb (Pyykkö, Mol. Phys. 116, 1328, 2018), the last good to 8%. The cores are frozen, so their polarisation is left out. The atoms described are any H, any hydroxyl's O, the nearest metal to any H on metal and, where electrons are trapped, the nearby metal or pair of metals whose spheres gain most s electrons in r²SCAN. Beside an H, those must also match the metals that hold the electrons in our DFT code. If that leaves no O or no metal, the most changed one is added, which is that within 4 Å whose 1s level the defect moves most, up or down. In, Ga and Zn count as bonded to O within 2.65, 2.35 and 2.5 Å, and to H within 2.45, 2.2 and 2.25, and H to O within 1.3.", "film's_making": "The film is modelled by 8 cubic, periodic and stoichiometric cells of 174 atoms, with no surface and no hydrogen of their own. A learned potential cooled each from a melt, at 10 K/ps from 1,900 to 700 K, at no pressure. r²SCAN relaxed the cells to zero pressure, though a cube keeps a shear stress of about 1 GPa, and aged them: it put a vacancy (neutral, and +2) or a proton at each O, or a hydride beside each metal atom, relaxed, undid that and relaxed again, and kept any form that was over 0.04 eV lower with no O–O or metal–metal bond. A wider search can still find lower ones. A sputtered or ALD film isn't made so, and its structure may differ.", "known_errors": "Against PySCF's r²SCAN with all electrons in 11 small molecules, the gradients at In, Ga and Zn were on average 10 to 12% too small with the usual potentials, and 2 to 4% with semicore ones, which free the next s and p shells. With either they were about 4% too small at O, and 3% too large at H. In four cells of amorphous InGaZnO₄, semicore potentials raised In's by 10%, Ga's by 9% and Zn's by 4%. No value here is corrected for that. In five defects' cells with the usual potentials, a cutoff of 600 eV or four k-points moved an element's in r²SCAN by under 1% on average. No larger cell was tried, and no second code has repeated a film.", "lab_check": "Against seven measured couplings of Zn, Ga and O in crystalline oxides and hydroxides, r²SCAN's median miss was 20%, which misses our bar of 15%, LAK's 20% and HSE06's 18%. r²SCAN's were 20 to 26% too small at three Ga, 43% at the one Zn, and up to 17% too large at three O. With semicore potentials, which we tried afterwards, its median miss was 18%. We found none at In or H, or in a film.", "series": "Quadrupole couplings: added H atoms in amorphous In–Ga–Zn oxide (In:Ga:Zn = 3:2:1)", "cell": {"name": "cell 3, site 118", "atoms_with_no_defect": "In36 Ga24 Zn12 O102", "side_Å": 12.99, "film's_density_g/cm³": 6.15}, "charge": "+1", "hydrogen_is": "a hydroxyl", "atoms_within_4_Å_of_the_defect_or_described_below,_by_their_numbers_in_this_cell,_xyz_in_Å": "H 174: 0.00 0.00 0.00; O 169: 0.22 0.54 0.79; O 165: -0.10 -0.82 -1.55; Ga 59: -0.97 -0.09 2.17; In 8: 2.45 0.55 0.79; Ga 51: -0.01 0.67 -2.64; O 72: -1.18 -1.90 1.76; Ga 52: 1.67 -1.95 -1.65; O 118: -1.40 1.77 -2.06; O 173: 2.84 -0.47 -1.12; O 115: -2.77 0.03 1.37; Ga 39: -1.59 -1.94 -1.91; O 123: 0.87 -3.23 -0.54; O 156: 2.43 -1.59 1.78; In 3: -3.19 1.12 -0.44; O 159: -3.23 -0.95 -1.07; O 135: 1.66 1.47 -2.76; O 114: 0.43 -0.41 3.54; O 83: 2.55 2.56 -0.12; O 168: -2.37 2.96 0.34; O 102: 2.20 1.96 2.48; In 15: -3.18 -2.03 0.85; In 4: -0.52 -3.78 0.99; In 29: -1.04 3.69 -1.01; O 80: -1.66 1.14 3.44", "about_this_form": ["The film doesn't go back once this defect is undone, so its changes include a lasting rearrangement."], "nuclei": [{"nucleus": "²H of atom 174", "is": "a hydroxyl's H", "neighbours_(and_how_many_O_each_metal_has)": "nearest O at 0.987 and 1.75 Å; its O has Ga at 1.93 Å (5 O), In at 2.23 Å (6 O)", "C_Q_MHz": {"r²SCAN": 0.226, "LAK": 0.224, "HSE06": 0.226}, "η": {"r²SCAN": 0.1, "LAK": 0.1, "HSE06": 0.1}}, {"nucleus": "¹⁷O of atom 169", "is": "a hydroxyl's O", "neighbours_(and_how_many_O_each_metal_has)": "Ga at 1.93 Å (5 O), In at 2.23 Å (6 O); H at 0.987 Å", "from_the_defect_Å": 0.99, "in_the_perfect_film": "Ga at 1.85 Å (5 O), In at 2.16 Å (6 O), In at 2.23 Å (6 O)", "moved_from_there_Å": 0.48, "in_the_perfect_film_in_r²SCAN": {"C_Q_MHz": 4.87, "η": 0.24}, "C_Q_MHz": {"r²SCAN": 6.13, "LAK": 5.93, "HSE06": 6.32}, "η": {"r²SCAN": 0.59, "LAK": 0.71, "HSE06": 0.56}}, {"nucleus": "⁷¹Ga of atom 59", "is": "the most changed metal within 4 Å", "neighbours": "O at 1.87, 1.90, 1.93, 1.97 and 1.98 Å; nearest metal In at 2.98 Å", "from_the_defect_Å": 2.38, "in_the_perfect_film": "O at 1.85, 1.88, 1.91, 1.97 and 2.04 Å; nearest metal In at 2.98 Å", "moved_from_there_Å": 0.11, "in_the_perfect_film_in_r²SCAN": {"C_Q_MHz": 9.9, "η": 0.54}, "C_Q_MHz": {"r²SCAN": 13.5, "LAK": 13.8, "HSE06": 13.9}, "η": {"r²SCAN": 0.94, "LAK": 0.94, "HSE06": 0.95}}], "other_atoms_within_4_Å": {"columns": "the atom (and its neighbours), its distance from the defect in Å, C_Q in MHz in the perfect film in r²SCAN, the same here in r²SCAN, LAK and HSE06, and η here in r²SCAN", "rows": ["O 165 (Ga3) 1.75 5.52 4.06 3.86 4.18 0.60", "In 8 (6 O) 2.63 -162 121 120 128 0.69", "Ga 51 (4 O) 2.73 -12.2 -11.6 -11.6 -12.1 0.20", "O 72 (In2GaZn) 2.84 -2.62 -2.49 -2.35 -2.63 0.89", "Ga 52 (5 O) 3.05 19.8 -16.2 -16.4 -16.8 0.98", "O 118 (In2Ga2) 3.06 3.90 2.45 2.32 2.53 0.83", "O 173 (In3Ga) 3.09 3.22 3.57 3.45 3.66 0.38", "O 115 (In3Ga) 3.09 0.75 -0.85 -0.96 -0.76 0.87", "Ga 39 (5 O) 3.15 5.0 -4.9 -4.7 -4.9 0.97", "O 123 (In2GaZn) 3.39 3.64 -4.11 -3.89 -4.29 0.93", "O 156 (In2GaZn) 3.41 1.43 -0.75 -0.64 -0.80 0.75", "In 3 (6 O) 3.41 265 242 240 253 0.17", "O 159 (In3Ga) 3.53 2.06 1.91 1.87 1.93 0.29", "O 135 (InGa2) 3.54 4.95 5.50 5.21 5.68 0.43", "O 114 (InGa2Zn) 3.59 -3.23 3.29 3.13 3.42 0.92", "O 83 (In3Ga) 3.61 2.93 -2.25 -2.05 -2.40 0.14", "O 168 (In2Ga) 3.81 4.94 4.46 4.07 4.69 0.60", "O 102 (In4) 3.85 2.66 2.03 2.03 2.04 0.66", "In 15 (5 O, was 6 O) 3.87 -173 -209 -208 -223 0.46", "In 4 (6 O) 3.94 150 -143 -142 -152 0.74", "In 29 (5 O, was 6 O) 3.96 208 409 404 428 0.43", "O 80 (In2GaZn) 3.98 4.42 4.83 4.52 5.05 0.61"]}, "run_times": ["r²SCAN ground state, with core levels and field gradients, in VASP, 2 runs (174 to 175 atoms): 641 to 928 s each on 16 vCPUs (AMD EPYC, Intel Xeon).", "LAK ground state, with core levels and field gradients, in VASP (175 atoms): 857 s on 16 vCPUs (AMD EPYC).", "HSE06 ground state, with core levels and field gradients, in VASP (175 atoms): 4,317 s on 16 vCPUs (AMD EPYC)."]}